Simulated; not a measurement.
{"formula": "Bi2SiO5", "space_group": "C2/c", "property": "Seebeck coefficient against doping and temperature", "of": {"carriers": "electrons"}, "method": {"name": "Boltzmann equation at a constant relaxation time, on r²SCAN's bands with spin–orbit coupling", "program": "The DFT code and BoltzTraP2 26.3.1", "known_error": "In our only tests with gaps over 1 eV in r²SCAN, on three oxides and TiCoSb, whose gaps reach 2.2 eV, it fell short of all 14 measured coefficients, typically by a third. Our checks add no k-points between the lines that a note describes, so a value can occasionally be off by several times what they show, above all where many bands cross near an edge, as in a supercell."}, "notes": ["Each mass is that of one parabolic band with as many electrons and the same conductivity or Seebeck coefficient.", "The values without an axis are for grains of all orientations side by side. In so low a symmetry the axes are the conductivity's principal ones, which are found anew at each doping and temperature.", "While one sign of carrier conducts, the coefficient depends on how the relaxation time changes with energy, and not on its length. The second set of values has scattering in proportion to the density of states, which in doped crystals missed measurements by more, nearly always falling short, and sometimes had the wrong sign.", "The highest power factor is sought among the dopings of 10¹⁷ to 10²¹ per cm³ that give the coefficient the carriers' own sign, and leave the Fermi level within 0.5 eV of the gap.", "Doping only moves the Fermi level in the static crystal's bands, which is crude at 10²¹ per cm³. Phonon drag and polarons are left out, and whether the crystal can be so doped or so heated isn't calculated.", "The remaining notes are on the crystal's structure and ground state.", "With spin–orbit coupling a gap in r²SCAN is usually too narrow, so it needn't be nearer the real one than the gap without."], "caution": "The crystal's structure or ground state is in some doubt; see the notes after the results.", "values": {"net_doping_per_cm3": [1e+18, 1e+19, 1e+20, 1e+21], "seebeck_coefficient_microvolt_per_K": {"300 K": [-600, -402, -212, -58], "600 K": [-684, -486, -289, -103], "900 K": [-726, -528, -330, -138]}, "seebeck_coefficient_with_scattering_by_density_of_states_microvolt_per_K": {"300 K": [-535, -338, -148, -7], "600 K": [-629, -431, -235, -66], "900 K": [-686, -488, -291, -112]}, "seebeck_coefficient_by_axis_microvolt_per_K": {"best conducting": {"300 K": [-606, -409, -220, -69], "600 K": [-697, -499, -302, -120], "900 K": [-741, -543, -345, -154]}, "second": {"300 K": [-598, -400, -211, -55], "600 K": [-675, -477, -280, -85], "900 K": [-712, -513, -315, -118]}, "third": {"300 K": [-592, -394, -202, -39], "600 K": [-671, -473, -276, -92], "900 K": [-715, -517, -319, -128]}}, "conductivity_over_relaxation_time_1e18_per_ohm_m_s": {"300 K": [0.016, 0.16, 1.5, 8.8], "600 K": [0.0096, 0.096, 0.92, 6.5], "900 K": [0.0068, 0.068, 0.66, 5.2]}, "conductivity_over_relaxation_time_by_axis_1e18_per_ohm_m_s": {"best conducting": {"300 K": [0.019, 0.19, 1.8, 12], "600 K": [0.013, 0.13, 1.2, 9.3], "900 K": [0.0095, 0.095, 0.93, 7.8]}, "second": {"300 K": [0.016, 0.16, 1.5, 8.8], "600 K": [0.0093, 0.093, 0.89, 6.0], "900 K": [0.0062, 0.062, 0.6, 4.5]}, "third": {"300 K": [0.012, 0.12, 1.1, 5.7], "600 K": [0.0069, 0.069, 0.65, 4.2], "900 K": [0.0046, 0.046, 0.44, 3.3]}}, "fermi_level_above_the_conduction_band_bottom_eV": {"300 K": [-0.12, -0.06, 0.01, 0.11], "600 K": [-0.31, -0.19, -0.06, 0.08], "900 K": [-0.52, -0.34, -0.15, 0.05]}, "conductivity_mass_in_electron_masses": {"300 K": [1.8, 1.8, 1.9, 3.2], "600 K": [2.9, 2.9, 3.1, 4.3], "900 K": [4.2, 4.2, 4.3, 5.4]}, "seebeck_mass_in_electron_masses": {"300 K": [2.3, 2.3, 2.3, 2.0], "600 K": [2.2, 2.2, 2.2, 1.9], "900 K": [2.0, 2.0, 2.0, 1.8]}, "highest_power_factor_over_relaxation_time_1e10_W_per_m_K2_s": {"300 K": 7.1, "600 K": 10, "900 K": 11}, "doping_at_that_power_factor_per_cm3": {"300 K": 2e+20, "600 K": 3e+20, "900 K": 5e+20}, "seebeck_coefficient_at_that_power_factor_microvolt_per_K": {"300 K": -164, "600 K": -187, "900 K": -191}, "gap_of_these_bands_eV": 2.99}, "structure": {"cell": {"a": 14.447, "b": 6.884, "c": 11.095, "beta": 121.52}, "sites": [["Bi", "8f", 0.0471, 0.2461, 0.4877], ["Bi", "8f", 0.1474, 0.109, 0.8406], ["Si", "8f", 0.1802, 0.4176, 0.3211], ["O", "8f", 0.0208, 0.0788, 0.9004], ["O", "8f", 0.0987, 0.5223, 0.1707], ["O", "8f", 0.1269, 0.2117, 0.3286], ["O", "8f", 0.1932, 0.4461, 0.9505], ["O", "8f", 0.1998, 0.1151, 0.6569]], "relaxed_in": "r²SCAN", "starting_structure": "a calculated one from the Alexandria database"}, "ground_state": {"method": "r²SCAN", "program": "dft", "energy_above_hull_meV_per_atom": 49, "magnetic_order": "none"}, "notes_on_the_results": {"notes": ["The bands have a gap of 2.99 eV, against a gap of 3.47 eV without spin–orbit coupling.", "Within 0.3 eV of their bottom, the conduction bands have minima at the zone-boundary point k = (0.5, 0.5, −0.5) (2 valleys), at a point near k = (0, 0.47, 0.5) (2 valleys, 0.20 eV higher), at the zone-boundary point k = (1, 0, −0.5) (one valley, 0.27 eV higher) and at the zone-boundary point k = (0.5, 0.5, 0) (2 valleys, 0.29 eV higher). Here k is in the reciprocal axes of the conventional cell. Valleys with a barrier of under 15 meV between them count as one. Where two bands cross, the interpolation can make the crossing look like a valley.", "The sums count the calculated bands' states within 1.2 eV of the band edges, with BoltzTraP2's limit on the Fermi function's argument (fd._FD_XMAX) set to 60. For the second set, our script finds the mean squared velocity at each energy in bins of 0.005 meV, on up to eight randomly shifted k-meshes.", "BoltzTraP2 interpolated the bands from 947 k-points that symmetry leaves distinct, and misses further points near the edges by about 1 meV. The crystal's lattice planes lie up to 9.5 Å apart, so each k-point near a band edge was put on a line of 16 across the zone, at right angles to those planes. As a check, the sums were repeated with lines of half as many, and with a Fourier series that is smoother from one line to the next, each time with other random shifts. That changes the given tables of Seebeck coefficients and conductivities by 1% or less, with a coefficient's size taken as at least 86 μV/K and at most 500.", "The remaining notes are on the crystal's structure and ground state.", "The crystal's relaxation moved far from the starting structure.", "Another structure of this formula, one from the Materials Project in space group Cmc2_1, lies 38 meV per atom below the crystal.", "Without spin–orbit coupling, a wide gap in r²SCAN of an oxide of Bi is typically within about 10% of the measured edge of absorption."]}, "run_times": {"this_property": ["r²SCAN+SOC single point with band energies, 2 runs (32 atoms, 24 k-points): 23 s (bands at 31 k-points) and 2.3 min (bands at 95 k-points) on 16 vCPUs.", "r²SCAN+SOC single point with band energies, 6 runs (32 atoms, 24 k-points): from 5.0 min to 9.2 min (both of those: bands at 145 k-points) on 16 vCPUs (Intel Xeon), summing to 36 min.", "BoltzTraP2, band interpolation and Boltzmann transport, 3 runs (32 atoms, 18 bands): from 15 s (479 irreducible k-points) to 19 s (947 irreducible k-points) on 4 vCPUs (AMD EPYC), summing to 50 s.", "BoltzTraP2, band interpolation and search for valleys (32 atoms, 18 bands, 86 irreducible k-points): 2 s on 4 vCPUs (AMD EPYC).", "Together these used 10 vCPU-hours."]}}